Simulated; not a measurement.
{"formula": "Hg2SO4", "space_group": "P2/c", "property": "relaxed structure and ground state", "method": {"name": "BLYP", "program": "dft", "in_general": "The crystal is relaxed with density functional theory in a plane-wave PAW code, using BLYP, a GGA functional, with spin. DFT starts from a learned potential's guess (PET-MAD or PET-OMat) where that lies near the starting structure, and from the starting structure too where the guess goes far. A few collinear magnetic orders are tried wherever a moment survives, and the relaxation keeps the starting symmetry unless such an order lowers it. All this is at 0 K, for perfectly ordered crystals, without zero-point energy, spin–orbit coupling, a Hubbard U or long-range dispersion forces."}, "values": {"volume_Å3_per_atom": 19.65, "density_g_per_cm3": 6.0, "formation_energy_eV_per_atom": -0.797, "band_gap_eV": 2.05, "least_direct_gap_eV": 2.41, "magnetic_order": "none"}, "structure": {"cell": {"a": 6.35, "b": 4.846, "c": 8.949, "beta": 92.61}, "sites": [["Hg", "4g", 0.3117, 0.0775, 0.0324], ["S", "2e", 0, 0.4212, 0.25], ["O", "4g", 0.0094, 0.2293, 0.1115], ["O", "4g", 0.1969, 0.4186, 0.7668]], "relaxed_in": "BLYP", "starting_structure": "a measured one from the Crystallography Open Database", "before_relaxation": {"space_group": "P2/c", "cell": {"a": 6.277, "b": 4.429, "c": 8.36, "beta": 91.7}, "sites": [["Hg", "4g", 0.3068, 0.0529, 0.0203], ["S", "2e", 0, 0.4326, 0.25], ["O", "4g", 0.0038, 0.228, 0.1058], ["O", "4g", 0.1943, 0.3901, 0.7586]]}}, "measured": ["Measured at 295 K: a = 6.277 Å, b = 4.429 Å, c = 8.360 Å and β = 91.70° (Weil, Acta Crystallographica E, 2014; COD 2239823). The relaxed volume is 18.4% larger. In the measured cell, the relaxed fractional coordinates put every atom within 0.16 Å of its measured place. One S atom's 4 nearest O in the measured crystal lie at a mean of 1.48 Å, and in the relaxed one the same atoms lie at a mean of 1.51 Å. Either the calculation or the measurement may be at fault, since published coordinates are often much less sure than the cell."], "notes_on_the_results": {"notes": ["Relaxed Hg₂SO₄: space group P2/c, 14 atoms in the primitive cell, 19.65 Å³ per atom, 6.00 g/cm³", "Neighbours: Hg has 2 O at 2.20 and 2.79 Å and 1 Hg at 2.60 Å [1 more O at 2.96 Å]. S has 4 O (2 at 1.47 and 2 at 1.55 Å). O1 has 1 S at 1.55 Å and 2 Hg at 2.20 and 2.79 Å. O2 has 1 S at 1.47 Å.", "The strongest bonds, judged by their lengths, form chains, and the shortest contact between those is Hg–O at 2.79 Å.", "Formation energy: −0.797 eV per atom, from solid Hg (space group R-3m), orthorhombic S₈ (space group Fddd) and O₂ molecules.", "Magnetism: no moments survive from a start with parallel spins.", "Band gap (BLYP): 2.05 eV, indirect, from the zone-boundary point k = (0.5, 0.5, 0) to the zone-boundary point k = (0.5, 0, 0). The least direct gap is 2.41 eV, at the zone-boundary point k = (0.5, 0, 0). Here k is in the reciprocal axes of the conventional cell."]}, "run_times": {"this_calculation": ["BLYP single point (14 atoms, 48 k-points, spin-polarised): 8 s on 4 vCPUs (AMD EPYC).", "BLYP relaxation, 2 runs (14 atoms): 6 s (36 k-points, 2 steps) and 19 s (48 k-points, 11 steps) on 4 vCPUs (AMD EPYC).", "BLYP relaxation (14 atoms, 144 k-points, 2 steps): 9 s on 16 vCPUs (AMD EPYC).", "BLYP single point with band energies, 3 runs (14 atoms, 36 k-points): from 6 s (bands at 20 k-points) to 13 s (bands at 93 k-points) on 4 vCPUs (AMD EPYC), summing to 27 s.", "Together these used 6.4 vCPU-minutes."]}}